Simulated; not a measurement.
{"material": "amorphous La₅₄Ga₁₀Ti₅Te₃₁ oxide", "family": "optical oxide films and glasses", "design": {"base": "La", "second": "Ti", "second_percent": 5, "third": "Ga", "third_percent": 10, "fourth": "Te", "fourth_percent": 31}, "nominal_atomic_percent": {"Ga": 3.73, "La": 20.15, "O": 62.69, "Te": 11.57, "Ti": 1.87}, "method": "One cell of this glass, which learned potentials quenched from the melt and DFT then relaxed. One cell's values scatter about the glass's. Springs kept the hot anions from pairing. So fast a quench leaves more disorder than a real glass has, and the composition may really crystallise or unmix. VASP then calculated the cells in r²SCAN+rVV10 at one k-point, without spin. A cell counts as relaxed if no force is over 0.15 eV/Å. A learned potential proposes how the ions follow a strain or a field, and directions in which it slides are pinned. That can leave one cell's modulus a fifth too high. The moduli are Voigt's averages, an upper bound. Neighbours are counted within 1.32 times the cation's usual distance to its three nearest anions, and their means are over the cations. The mean bond length averages each kind of bond's median. The formation energy is from the elements' crystals and molecules, whose runs had their own cutoff and k-meshes, with no correction. The electrons' responses are plain r²SCAN's. The spectrum is of independent electrons on a finer mesh, with the empty bands raised by HSE06's shift. Tauc's line is fitted where α is 30,000 to 200,000 per cm, and no gap is given where it ends well below the cells' lowest transitions. The index is at 633 nm, from ε∞ in a finite field, with that spectrum's dispersion.", "check_against_measurements": {"summary": "Against measurements on dense films and bulk glasses of oxides and oxynitrides, this method's mean error, and its root-mean-square error in a change, were: density 1% low and 5% (45 cases); Young's modulus 18% low and 21% (29 cases); index 1% high and 3% (34 cases); dielectric constant κ 3% low and 37% (76 cases); Tauc gap 13% low and 23% (31 cases, and 1 with no value). Over amorphous materials of all sorts, they were 1% high and 2% for 50 bond lengths, and 1% high and 13% for 53 coordination numbers. No formation energy or thermal conductivity was compared.", "properties": {"density": {"bar": "met", "least_change_taken_as_resolved": "12%"}, "Young's modulus": {"bar": "missed, with an error in a change of 21% (23% among films), against a bar of 11% and 64% for predicting no change", "least_change_taken_as_resolved": "26%"}, "refractive index": {"bar": "missed, with an error in a change of 4.1% among films, against a bar of 3.5% and 19% for predicting no change", "least_change_taken_as_resolved": "7%"}, "dielectric constant κ": {"bar": "missed, with an error in a change of 37% (45% among films), against a bar of 15% and 90% for predicting no change", "least_change_taken_as_resolved": "57%"}, "Tauc gap": {"bar": "missed, with an error in a change of 23%, against a bar of 9% and 39% for predicting no change", "least_change_taken_as_resolved": "26%"}, "mean bond length": {"bar": "missed, with an error in a change of 2.7% among films, against a bar of 2% and 22% for predicting no change", "least_change_taken_as_resolved": "4%"}, "mean coordination number": {"bar": "missed, with an error in a change of 13% (15% among films), against a bar of 10% and 69% for predicting no change", "least_change_taken_as_resolved": "17%"}}}, "known_limit": "In the comparison with measurements, five of nine films with much La or Zr had a calculated κ of 1.6 to 1.8 times the measured one, though two of LaLuO₃ had a third too little. So a rise in κ that comes from adding either may not be real.", "atoms_in_the_cell": {"Ga": 4, "La": 20, "O": 62, "Te": 12, "Ti": 1}, "density_g_per_cm3": 5.877, "youngs_modulus_gpa": 59.891, "mean_coordination": 5.622, "mean_bond_length_angstrom": 2.318, "formation_energy_ev_per_atom": -2.65, "bulk_modulus_gpa": 67.635, "shear_modulus_gpa": 22.142, "failures": [], "structure_from_the_learned_potential": {"cubic_cell_side_angstrom": 11.669, "positions_angstrom": {"Ga": [[3.316, 4.018, 1.038], [4.945, 6.341, 11.482], [6.39, 0.688, 0.364], [2.386, 8.334, 7.832]], "La": [[5.092, 6.478, 3.162], [10.584, 9.59, 5.686], [4.401, 3.171, 9.418], [5.266, 7.067, 8.401], [2.164, 0.847, 6.804], [4.444, 0.541, 3.499], [2.617, 1.125, 0.572], [10.145, 2.288, 0.634], [9.515, 5.306, 8.816], [2.477, 9.29, 4.836], [10.131, 2.124, 6.681], [8.235, 0.163, 3.465], [0.735, 3.099, 9.316], [0.104, 6.0, 6.032], [5.81, 9.258, 5.676], [8.005, 10.173, 9.192], [6.681, 3.387, 1.58], [6.771, 4.143, 5.892], [2.63, 9.246, 1.142], [9.226, 5.423, 3.263]], "O": [[10.304, 10.225, 3.241], [5.017, 1.609, 11.286], [7.176, 4.563, 10.911], [7.528, 9.808, 2.404], [4.445, 8.53, 3.775], [7.435, 4.086, 3.661], [11.539, 4.857, 3.744], [11.586, 5.409, 10.274], [0.45, 1.23, 11.047], [11.143, 4.306, 7.519], [10.111, 0.255, 5.122], [3.686, 2.555, 2.142], [6.565, 7.131, 10.866], [4.689, 4.709, 4.576], [6.411, 1.088, 2.226], [4.922, 4.916, 1.055], [10.358, 7.633, 3.889], [0.708, 2.761, 1.869], [2.612, 3.364, 11.125], [0.997, 8.635, 2.897], [6.103, 2.341, 7.919], [10.223, 10.05, 8.038], [9.78, 2.964, 9.889], [9.207, 5.619, 5.64], [7.917, 1.771, 0.2], [6.398, 11.338, 4.784], [8.514, 0.814, 8.416], [6.9, 10.658, 11.362], [9.756, 11.487, 11.05], [0.953, 7.939, 11.259], [1.518, 6.786, 8.588], [3.762, 11.026, 5.532], [9.063, 4.435, 1.12], [6.725, 6.851, 5.135], [9.971, 1.616, 2.86], [4.903, 10.521, 1.416], [8.348, 8.884, 5.984], [0.188, 1.385, 7.902], [0.425, 2.119, 4.999], [2.252, 10.271, 8.081], [4.743, 4.809, 7.22], [0.861, 11.049, 5.213], [3.526, 8.53, 9.455], [7.737, 1.777, 5.709], [2.718, 10.74, 10.934], [10.217, 7.293, 7.476], [0.909, 8.355, 6.506], [0.32, 10.49, 0.823], [7.288, 6.343, 1.751], [4.204, 7.523, 0.987], [5.026, 1.984, 5.545], [2.622, 11.287, 2.443], [3.232, 0.881, 8.946], [2.544, 3.313, 7.904], [4.325, 5.587, 9.96], [3.842, 8.148, 6.688], [8.384, 3.549, 7.809], [7.515, 6.317, 7.741], [2.332, 5.653, 5.732], [2.201, 5.129, 2.054], [9.408, 8.236, 9.911], [6.349, 9.23, 8.05]], "Te": [[8.053, 6.037, 0.021], [11.539, 11.08, 10.766], [6.244, 0.909, 6.518], [1.392, 3.833, 3.254], [7.964, 2.385, 9.343], [1.566, 6.362, 10.481], [3.426, 4.148, 5.992], [11.6, 0.644, 3.866], [6.323, 9.347, 1.066], [3.704, 10.627, 9.321], [10.933, 8.476, 8.838], [10.872, 8.68, 2.342]], "Ti": [[8.181, 7.063, 6.218]]}}, "structure_relaxed_by_dft": {"cubic_cell_side_angstrom": 11.672, "positions_angstrom": {"Ga": [[3.302, 4.023, 1.047], [4.947, 6.342, 11.494], [6.394, 0.703, 0.366], [2.388, 8.336, 7.873]], "La": [[5.135, 6.481, 3.191], [10.566, 9.592, 5.648], [4.42, 3.172, 9.43], [5.273, 7.053, 8.403], [2.177, 0.826, 6.807], [4.447, 0.551, 3.491], [2.611, 1.136, 0.553], [10.155, 2.322, 0.644], [9.533, 5.312, 8.807], [2.47, 9.272, 4.87], [10.14, 2.116, 6.689], [8.236, 0.132, 3.436], [0.753, 3.079, 9.316], [0.097, 5.993, 6.011], [5.808, 9.276, 5.694], [8.029, 10.165, 9.208], [6.701, 3.412, 1.58], [6.775, 4.175, 5.898], [2.662, 9.241, 1.163], [9.211, 5.51, 3.251]], "O": [[10.327, 10.263, 3.206], [5.028, 1.661, 11.302], [7.2, 4.546, 10.913], [7.532, 9.792, 2.358], [4.42, 8.521, 3.792], [7.388, 4.189, 3.646], [11.523, 4.868, 3.73], [11.602, 5.39, 10.276], [0.411, 1.178, 11.058], [11.148, 4.298, 7.494], [10.108, 0.252, 5.109], [3.655, 2.553, 2.159], [6.576, 7.102, 10.842], [4.666, 4.732, 4.61], [6.414, 1.106, 2.231], [4.918, 4.911, 1.062], [10.375, 7.678, 3.842], [0.693, 2.781, 1.848], [2.603, 3.364, 11.12], [1.015, 8.67, 2.898], [6.113, 2.309, 7.929], [10.221, 10.045, 7.999], [9.79, 2.965, 9.893], [9.18, 5.623, 5.625], [7.951, 1.761, 0.232], [6.409, 11.349, 4.783], [8.528, 0.811, 8.442], [6.892, 10.684, 11.336], [9.735, 11.357, 11.037], [0.952, 7.924, 11.316], [1.53, 6.802, 8.658], [3.761, 11.019, 5.533], [9.064, 4.456, 1.136], [6.706, 6.87, 5.164], [9.969, 1.606, 2.862], [4.927, 10.521, 1.392], [8.348, 8.89, 5.94], [0.2, 1.383, 7.888], [0.41, 2.111, 4.975], [2.264, 10.28, 8.1], [4.743, 4.777, 7.229], [0.854, 11.052, 5.196], [3.561, 8.557, 9.482], [7.729, 1.8, 5.7], [2.683, 10.729, 10.949], [10.208, 7.294, 7.438], [0.888, 8.357, 6.543], [0.297, 10.468, 0.86], [7.292, 6.363, 1.712], [4.253, 7.546, 1.007], [4.985, 1.965, 5.576], [2.649, 11.314, 2.413], [3.213, 0.886, 8.993], [2.562, 3.299, 7.894], [4.317, 5.585, 9.97], [3.843, 8.153, 6.711], [8.38, 3.538, 7.832], [7.512, 6.284, 7.74], [2.322, 5.64, 5.805], [2.163, 5.132, 2.049], [9.416, 8.193, 9.845], [6.393, 9.169, 8.048]], "Te": [[8.058, 6.042, 11.667], [11.533, 11.026, 10.79], [6.251, 0.918, 6.514], [1.365, 3.837, 3.243], [7.984, 2.381, 9.357], [1.557, 6.352, 10.533], [3.418, 4.135, 6.008], [11.586, 0.635, 3.848], [6.337, 9.358, 1.008], [3.698, 10.633, 9.355], [10.939, 8.485, 8.785], [10.912, 8.731, 2.3]], "Ti": [[8.182, 7.077, 6.236]]}}, "run_times": ["melt and quench on the learned potential PET-MAD-S 1.6 (with VASP's single points, to correct its pressure), 6 runs (99 to 102 atoms): 9,459 to 15,771 s each on 4 vCPUs (AMD EPYC).", "r²SCAN+rVV10 relaxation in VASP, 6 runs (99 to 102 atoms): 1,536 to 5,293 s each on 16 vCPUs (AMD EPYC, Intel Xeon).", "r²SCAN response to a field in VASP, 4 runs (99 to 102 atoms): 2,366 to 3,545 s each on 16 vCPUs (AMD EPYC, Intel Xeon).", "r²SCAN+rVV10 force constants in VASP, 4 runs (99 to 102 atoms): 2,055 to 4,644 s each on 16 vCPUs (AMD EPYC, Intel Xeon).", "r²SCAN+rVV10 elastic constants in VASP, 6 runs (99 to 102 atoms): 3,564 to 9,884 s each on 16 vCPUs (AMD EPYC).", "HSE06 levels in VASP, 4 runs (99 to 102 atoms): 312 to 583 s each on 16 vCPUs (AMD EPYC, Intel Xeon).", "r²SCAN optical spectrum in VASP, 4 runs (99 to 102 atoms): 1,084 to 2,172 s each on 16 vCPUs (AMD EPYC, Intel Xeon)."]}